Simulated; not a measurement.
{"formula": "ScZr2Au", "space_group": "P4mm", "property": "magnetic ground state among collinear orders", "method": {"name": "r²SCAN", "program": "dft", "known_error": "On metals with no moment on V to Ni or in an f shell in our tests, it told rightly whether a magnet has a net moment or is an antiferromagnet in 4 of 7, gave moments to 7 of 18 that have no magnetic order, and made weak magnets' moments several times too large. Its competing phases and elements may have used any of our builds. Put on one zero, their energies agreed within 0.13 meV per atom in nine of ten, but about one magnetic run in fifty ended in another state."}, "notes": ["The moments are spins alone, and a site's is that within a sphere whose radius is about 0.4 of its atom's shortest bond.", "A label such as Zr1 counts that element's sites, in the structure's order.", "The values with spin–orbit coupling rest on a further run, with no atom moved and the spins started along c. All the others leave it out.", "The polarisation is averaged over about 0.1 eV."], "caution": "Some of these results are doubtful; see the notes after them.", "structure": {"cell": {"a": 3.257, "c": 8.173}, "sites": [["Sc", "1a", 0, 0, 0], ["Zr", "1a", 0, 0, 0.4524], ["Zr", "1b", 0.5, 0.5, 0.7167], ["Au", "1b", 0.5, 0.5, 0.2146]], "relaxed_in": "r²SCAN", "starting_structure": "a calculated one from the Alexandria database"}, "values": {"magnetic_order": "ferromagnetic", "kind_of_order_is_decided_in_this_method": false, "net_moment_μB_per_formula_unit": 0.81, "magnetisation_T": 0.11, "site_moments_μB": {"Sc": 0.24, "Zr1": 0.05, "Zr2": 0.2}, "spin_polarisation_at_fermi_level_percent": 5, "with_spin_orbit": {"sizes_of_spin_moments_μB": {"Sc": 0.24, "Zr": {"from": 0.05, "to": 0.2}}, "net_spin_moment_μB_per_formula_unit": 0.81}, "without_it_on_the_same_k_points": {"sizes_of_spin_moments_μB": {"Sc": 0.24, "Zr": {"from": 0.05, "to": 0.2}}, "net_spin_moment_μB_per_formula_unit": 0.81}, "list_of_orders": [{"order": "parallel spins", "energy_meV_per_magnetic_atom": 0}, {"order": "spins opposed in all of the Sc–Zr2 pairs at 6.29 Å and none of the Sc–Sc pairs at 6.51 Å", "energy_meV_per_magnetic_atom": 1.0}, {"order": "spins opposed in half of the Sc–Sc pairs at 6.51 Å (0.3 μB on only half of the Sc and 0.1 μB on Zr)", "energy_meV_per_magnetic_atom": 1.6}]}, "ground_state": {"method": "r²SCAN", "program": "dft", "energy_above_hull_meV_per_atom": 93}, "notes_on_the_results": {"notes": ["By their coarse meshes of k-points, the list's energies can be several meV off.", "The magnetic order is undecided, since the lowest states are too close to rank with confidence. One of them has opposed spins and no net moment, and the values are for another. DFT often gives a metal weak moments that the real one lacks, so this one's may not be real.", "This is the lowest state found from eight collinear starts. The list's distances and energies, per magnetic atom, are from rougher runs with fewer k-points, on the structure relaxed from parallel spins. With the full k-points, and relaxed only where that promised a gain, the best other state lies 0.3 meV per magnetic atom higher. The list leaves out the state without moments, which lies at +18.9. The atoms that count as magnetic here are all of the Sc and half of the Zr."]}}